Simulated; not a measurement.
{"formula": "Rb2S", "space_group": "Pnma", "property": "effective masses", "method": {"name": "r²SCAN+rVV10 without spin–orbit coupling or phonons, as the bare bands' conductivity masses, averaged over each edge's carriers at 300 K", "program": "The DFT code and BoltzTraP2 26.3.1", "known_error": "In our tests against HSE06 with spin–orbit coupling, r²SCAN's mean masses were 8% off for the electrons of 12 semiconductors and 13% off for the holes of nine, which were mostly too light."}, "notes": ["A carrier's mass is the harmonic mean over directions.", "The distance to the next band is the least at one k-point, among the states within 0.1 eV of the edge.", "The remaining notes are on the crystal's structure and ground state.", "The gap in r²SCAN+rVV10 is typically 20 to 30% too narrow, by our tests."], "caution": "Some of these results are doubtful; see the notes after them.", "values": {"electron_mass_mₑ": 0.32, "electron_masses_by_direction_mₑ": {"along c": 0.32, "along a": 0.32, "along b": 0.33}, "electron_density_of_states_mass_mₑ": 0.32, "effective_density_of_conduction_states_at_300_K_per_cm3": 4.5e+18, "conduction_bottom_at": "Γ", "distance_to_the_next_conduction_band_eV": 1.08, "hole_mass_mₑ": 2.8, "hole_masses_by_direction_mₑ": {"along b": 1.5, "along c": 4.2, "along a": 5.9}, "hole_density_of_states_mass_mₑ": 2.8, "effective_density_of_valence_states_at_300_K_per_cm3": 1.2e+20, "valence_top_at": "Γ", "distance_to_the_next_valence_band_eV": 0.02}, "structure": {"cell": {"a": 8.141, "b": 5.066, "c": 9.916}, "sites": [["Rb", "4c", 0.0254, 0.25, 0.1759], ["Rb", "4c", 0.1501, 0.25, 0.5743], ["S", "4c", 0.2473, 0.25, 0.889]], "relaxed_in": "r²SCAN+rVV10", "starting_structure": "a calculated one from the Materials Project"}, "ground_state": {"method": "r²SCAN+rVV10", "program": "dft", "energy_above_hull_meV_per_atom": 0, "magnetic_order": "none"}, "notes_on_the_results": {"notes": ["A check of the slopes at some points suggests that the interpolation makes the holes about 8% too heavy."]}, "run_times": {"this_property": ["r²SCAN+rVV10 single point with band energies, 6 runs (12 atoms, 24 k-points): from 6 s (bands at 47 k-points) to 16 s (bands at 320 k-points) on 16 vCPUs (AMD EPYC), summing to 60 s.", "BoltzTraP2, band interpolation and Boltzmann transport (12 atoms, 11 bands, 389 irreducible k-points): 12 s on 4 vCPUs (AMD EPYC).", "Together these used 17 vCPU-minutes."]}}